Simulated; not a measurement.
{"formula": "SrPd3P", "space_group": "Cm", "property": "plasma frequency and Fermi velocity", "method": {"name": "r²SCAN", "program": "The DFT code and BoltzTraP2 26.3.1", "known_error": "In our tests on 28 metals, its plasma frequencies missed the measured ones by 13% in the median and were mostly too high, most of all in the magnets Fe and FeSn, at 1.7 and 2.6 times the measured."}, "notes": ["BoltzTraP2 interpolated the bands from 306 irreducible k-points. The sums over the Fermi surface are at 300 K, without spin–orbit coupling. The plasma frequency is Drude's, unscreened. All electrons are taken to have one mean free path λ, which isn't calculated. Correlations that make electrons heavier are left out."], "values": {"plasma_frequency_eV": 2.99, "rms_fermi_velocity_1e5_m_per_s": 4.79, "resistivity_times_mean_free_path_1e-16_ohm_m2": 28.3, "lowest_plasma_frequency_eV": 2.57, "highest_plasma_frequency_eV": 3.22, "resistivity_times_mean_free_path_along_best_axis_1e-16_ohm_m2": 23.6, "resistivity_times_mean_free_path_along_worst_axis_1e-16_ohm_m2": 41.5}, "structure": {"cell": {"a": 9.691, "b": 8.83, "c": 4.423, "beta": 90.47}, "sites": [["Sr", "2a", 0, 0, 0], ["Sr", "2a", 0.4813, 0, 0.0063], ["Pd", "2a", 0.2414, 0, 0.4513], ["Pd", "2a", 0.7418, 0, 0.5363], ["Pd", "4b", 0.0617, 0.2504, 0.5161], ["Pd", "4b", 0.2426, 0.2778, 0.0261], ["P", "4b", 0.3239, 0.247, 0.5283]], "relaxed_in": "r²SCAN", "starting_structure": "a calculated one from the Alexandria database"}, "ground_state": {"method": "r²SCAN", "program": "dft", "energy_above_hull_meV_per_atom": 11, "magnetic_order": "none"}, "notes_on_the_results": {"notes": ["The plasma frequency is 3.22 eV along c, 3.13 along b and 2.57 along a, with a root mean square of 2.99. On their own k-mesh, these sums have 0.28 states per eV and atom at the Fermi level.", "The resistivity times λ is 23.6 × 10⁻¹⁶ Ω m² along c, 25.4 along b and 41.5 along a, with a harmonic mean of 28.3.", "The remaining notes are on the crystal's structure and ground state.", "The crystal lies 11 meV per atom above another structure of this formula, one from OQMD in space group I4_1md."]}, "run_times": {"this_property": ["r²SCAN single point with band energies, 3 runs (10 atoms, 252 k-points): from 14 s (bands at 306 k-points) to 27 s (bands at 113 k-points) on 16 vCPUs, summing to 65 s.", "BoltzTraP2, band interpolation and Boltzmann transport, 2 runs (10 atoms, 4 bands): 4 s (306 irreducible k-points) and 5 s (113 irreducible k-points) on 4 vCPUs (Intel Xeon).", "Together these used 18 vCPU-minutes."]}}